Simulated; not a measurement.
{"formula": "In4I3Cl", "space_group": "Cmmm", "property": "spin–orbit splittings at the band edges", "method": {"name": "r²SCAN with spin–orbit coupling", "program": "dft", "known_error": "In our tests on 11 semiconductors with no atom heavier than tellurium, r²SCAN's split-off energies were typically 5% under the measured ones (in Carrier and Wei, arXiv:cond-mat/0403409), while its gaps are usually too narrow, and its spin splittings have had only one test against measurement (Sakano et al., arXiv:1205.3005)."}, "notes": ["The bands, and so the gap, were made self-consistent with spin–orbit coupling, with no atom moved.", "The crystal has an inversion, which with time reversal keeps every level twofold, so no band's spins are split.", "Coordinates of k are in the reciprocal axes of the conventional cell."], "caution": "The crystal's structure or ground state is in some doubt; see the notes after the results.", "structure": {"cell": {"a": 9.399, "b": 13.495, "c": 4.835}, "sites": [["In", "4g", 0.2304, 0, 0], ["In", "4j", 0, 0.235, 0.5], ["I", "2c", 0.5, 0, 0.5], ["I", "4e", 0.25, 0.25, 0], ["Cl", "2d", 0, 0, 0.5]], "relaxed_in": "r²SCAN+rVV10", "starting_structure": "a calculated one from the Alexandria database"}, "values": {"r²SCAN_gap_without_the_coupling_eV": 0.99, "r²SCAN_gap_with_the_coupling_eV": 0.92, "valence_top_at": "zone-boundary point k = (0, 1, 0.5)", "conduction_bottom_at": "Γ", "valence_spin_splitting_meV": 0, "valence_spin_splitting_coefficient_α_eV_Å": 0, "conduction_spin_splitting_meV": 0, "conduction_spin_splitting_coefficient_α_eV_Å": 0}, "ground_state": {"method": "r²SCAN+rVV10", "program": "dft", "energy_above_hull_meV_per_atom": 82, "magnetic_order": "none"}, "notes_on_the_results": {"notes": ["Without the coupling, neither edge is a threefold level that lies clear of the other bands, so no split-off energy is given.", "The remaining notes are on the crystal's structure and ground state.", "At its size, the gap in r²SCAN+rVV10 is typically 20 to 40% too narrow, by our tests, and can be under half the real one."]}, "run_times": {"this_property": ["r²SCAN single point, 2 runs (8 atoms): 4 s (32 k-points) and 14 s (120 k-points) on 4 vCPUs.", "r²SCAN single point with band energies, 3 runs (8 atoms, 32 k-points): from 12 s (bands at 8 k-points) to 28 s (bands at 64 k-points) on 4 vCPUs (Intel Xeon), summing to 56 s.", "r²SCAN+SOC single point with band energies (8 atoms, 32 k-points, with a search for the band edges over many further k-points): 16 s on 16 vCPUs (Intel Xeon).", "Together these used 9.2 vCPU-minutes."]}}